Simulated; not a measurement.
{"formula": "SrVF7", "space_group": "P2_1/m", "property": "electronic permittivity and Born charges", "method": {"name": "HSE06 perturbation theory, with the ions held, on the structure from r²SCAN", "program": "dft", "known_error": "In our tests of HSE06 on 19 crystals without moments, the electronic permittivity was typically 2% from the measured one, and at worst 35% too low."}, "notes": ["The indices and the reflectance, at normal incidence, hold well below the gap and above the vibrations, and the polarisability is by Clausius and Mossotti's relation. A single permittivity is a mean over directions, and the single index and the reflectance follow from the mean electronic permittivity. The principal indices are listed lowest first, and the birefringence is their spread.", "Tensors have x along a and y in the plane of a and b, and a Born tensor is that of the atom at its site's listed position, with a row for each direction of the field. An element's sites are numbered in the structure's order.", "The structure's stability wasn't tested in HSE06.", "The remaining notes are on the crystal's structure and ground state.", "The gap of a halide in r²SCAN is typically 25 to 35% too narrow, by our tests."], "values": {"electronic_permittivity": 2.66, "refractive_index": 1.63, "principal_refractive_indices": [1.61, 1.614, 1.665], "birefringence": 0.055, "reflectance_below_the_gap": 0.057, "electronic_polarisability_Å3_per_formula_unit": 9.36, "electronic_permittivity_tensor": [[2.64, 0, 0.07], [0, 2.59, 0], [0.07, 0, 2.74]], "born_charges_e": [{"site": "Sr", "mean": 2.88, "tensor": [[2.79, 0, 0.02], [0, 2.82, 0], [0.22, 0, 3.04]]}, {"site": "V", "mean": 4.42, "tensor": [[4.4, 0, 0.2], [0, 4.36, 0], [0.06, 0, 4.49]]}, {"site": "F1", "mean": -0.97, "tensor": [[-1.27, 0, 0.73], [0, -0.46, 0], [0.74, 0, -1.18]]}, {"site": "F2", "mean": -1.06, "tensor": [[-0.92, 0, 0.46], [0, -0.56, 0], [0.46, 0, -1.7]]}, {"site": "F3", "mean": -1.08, "tensor": [[-0.86, 0, -0.66], [0, -0.53, 0], [-0.67, 0, -1.85]]}, {"site": "F4", "mean": -1.13, "tensor": [[-1.14, -0.58, -0.43], [-0.55, -1.29, -0.32], [-0.38, -0.26, -0.96]]}, {"site": "F5", "mean": -0.97, "tensor": [[-0.93, -0.74, 0.05], [-0.73, -1.54, 0.06], [-0.02, -0.08, -0.43]]}]}, "structure": {"cell": {"a": 4.751, "b": 7.094, "c": 6.562, "beta": 94.73}, "sites": [["Sr", "2e", 0.0328, 0.25, 0.3232], ["V", "2e", 0.458, 0.25, 0.7851], ["F", "2e", 0.1748, 0.25, 0.9499], ["F", "2e", 0.5633, 0.25, 0.51], ["F", "2e", 0.6407, 0.25, 0.0483], ["F", "4f", 0.1886, 0.0777, 0.6483], ["F", "4f", 0.3367, 0.5409, 0.2143]], "relaxed_in": "r²SCAN", "starting_structure": "a guess, made by putting other elements into another crystal's structure, and relaxing or resizing it with learned potentials"}, "ground_state": {"method": "r²SCAN", "program": "dft", "energy_above_hull_meV_per_atom": 60, "magnetic_order": "none"}, "run_times": {"this_property": ["HSE06 single point (18 atoms, 24 k-points): 24 s on 16 vCPUs (Intel Xeon).", "HSE06 DFPT permittivity and Born charges with their ground state (18 atoms, 24 k-points, further k-points of its own for the field's response): 1.7 min on 16 vCPUs (Intel Xeon).", "Together these used 33 vCPU-minutes."]}}